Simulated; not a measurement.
{"formula": "SrLa3Pd8", "space_group": "P3m1", "property": "relaxed structure and formation energy", "method": {"name": "r²SCAN", "program": "dft", "known_error": "On alloys and other crystals with few anions or none in our tests, it missed measured formation enthalpies by 0.05 eV per atom and volumes by 1.5% on average. Its competing phases and elements may have used any of our builds. Put on one zero, their energies agreed within 0.13 meV per atom in nine of ten, but about one magnetic run in fifty ended in another state."}, "notes": ["A learned potential took the relaxation's first steps, and DFT finished it. No distortion of lower symmetry was looked for, except any that an order of spins or orbitals brings, so the crystal may be unstable against one.", "The hull is built from a list of measured and predicted phases of these elements, in the same method. Most of those were relaxed by a learned potential and then loosely by DFT, which in a few left the potential's cell as it was.", "In our tests the cohesive energies of 22 transition metals missed by 0.4 eV per atom on average, and a compound carries its elements' errors in proportion.", "The states at the Fermi level are averaged over about 0.1 eV.", "A label such as La1 counts that element's sites, in the structure's order.", "Our list of phases has no other structure of this formula, so none was compared."], "values": {"formation_energy_eV_per_atom": -0.74, "energy_above_hull_meV_per_atom": 70, "cohesive_energy_eV_per_atom": 4.61, "band_gap_eV": 0.0, "states_at_fermi_level_per_eV_per_atom": 0.65, "unenhanced_sommerfeld_coefficient_mJ_per_K2_per_mol_of_atoms": 1.54, "density_g_per_cm3": 9.32, "volume_Å3_per_atom": 20.14, "magnetic_order": "none", "dimensions_of_bonding": 3, "is_polar": true, "nearest_neighbours_Å": {"Pd–Pd": 2.76, "La–Pd": 3.2, "Sr–Pd": 3.24}, "neighbours": {"Sr": "12 Pd (3 at 3.24, 6 at 3.26 and 3 at 3.28 Å) and 4 La (1 at 3.35 and 3 at 3.39 Å)", "La1": "12 Pd (6 at 3.20, 3 at 3.26 and 3 at 3.31 Å), 1 Sr at 3.35 Å and 3 La at 3.42 Å", "La2": "12 Pd (6 at 3.23, 3 at 3.25 and 3 at 3.27 Å) and 4 La at 3.42 Å", "La3": "12 Pd (3 at 3.24 and 9 at 3.27 Å), 3 Sr at 3.39 Å and 1 La at 3.42 Å", "Pd1": "6 Pd at 2.77 Å and 6 La (3 at 3.25 and 3 at 3.26 Å) [icosahedron]", "Pd2": "6 Pd at 2.80 Å, 3 La at 3.24 Å and 3 Sr at 3.24 Å [icosahedron]", "Pd3": "6 Pd (2 at 2.76, 3 at 2.77 and 1 at 2.80 Å), 4 La (2 at 3.20 and 2 at 3.27 Å) and 2 Sr at 3.26 Å [icosahedron]", "Pd4": "6 Pd (2 at 2.76, 3 at 2.77 and 1 at 2.80 Å), 5 La (2 at 3.23, 2 at 3.27 and 1 at 3.31 Å) and 1 Sr at 3.28 Å [icosahedron]"}, "lowest_mixture_of_other_formulas": [{"formula": "La3Pd5", "space_group": "Fdd2", "share_of_atoms": 0.5, "formation_energy_eV_per_atom": -0.879, "structure_is_by_analogy": true}, {"formula": "LaPd3", "space_group": "Pm-3m", "share_of_atoms": 0.25, "formation_energy_eV_per_atom": -0.82, "structure_is_from": "the Materials Project"}, {"formula": "SrPd2", "space_group": "Fd-3m", "share_of_atoms": 0.25, "formation_energy_eV_per_atom": -0.661, "structure_is_from": "the Materials Project"}], "energy_above_that_mixture_meV_per_atom": 70}, "structure": {"cell": {"a": 5.53, "c": 9.122}, "sites": [["Sr", "1a", 0, 0, 0], ["La", "1a", 0, 0, 0.367], ["La", "1b", "1/3", "2/3", 0.5024], ["La", "1b", "1/3", "2/3", 0.8768], ["Pd", "1c", "2/3", "1/3", 0.4379], ["Pd", "1c", "2/3", "1/3", 0.9374], ["Pd", "3d", 0.4996, 0.5004, 0.1898], ["Pd", "3d", 0.8338, 0.1662, 0.6853]], "relaxed_in": "r²SCAN", "before_relaxation": {"source": "a calculated one from the Alexandria database", "space_group": "P3m1", "cell": {"a": 5.579, "c": 9.16}, "sites": [["Sr", "1a", 0, 0, 0], ["La", "1a", 0, 0, 0.3668], ["La", "1b", "1/3", "2/3", 0.503], ["La", "1b", "1/3", "2/3", 0.876], ["Pd", "1c", "2/3", "1/3", 0.4377], ["Pd", "1c", "2/3", "1/3", 0.937], ["Pd", "3d", 0.4989, 0.5011, 0.1903], ["Pd", "3d", 0.8344, 0.1656, 0.6847]]}}, "notes_on_the_results": {"notes": ["The formation energy is relative to fcc Sr (ferromagnetic in r²SCAN, unlike the real metal; the moments lower that metal by about 8 meV per Sr atom), double hcp La and fcc Pd (ferromagnetic in r²SCAN, unlike the real metal; the moments lower that metal by about 10 meV per Pd atom).", "No lower state came from starting with parallel or opposed spins."]}, "run_times": {"relaxation_and_ground_state": ["The learned potential PET-MAD, first guess at the structure, which DFT may not use (12 atoms): 14 s on 4 vCPUs (AMD EPYC).", "r²SCAN single point, 9 runs (12 atoms): from 25 s (48 k-points, spin-polarised) to 1.7 min (450 k-points) on 4 vCPUs (Intel Xeon), summing to 8.0 min.", "r²SCAN single point, 2 runs (24 atoms, 98 k-points, spin-polarised, light settings): 31 to 61 s each on 16 vCPUs (Intel Xeon).", "r²SCAN relaxation (12 atoms, 196 k-points, 5 steps): 11 s on 16 vCPUs (AMD EPYC).", "r²SCAN single point with band energies (12 atoms, 240 k-points, bands at 139 k-points): 11 s on 16 vCPUs (AMD EPYC).", "Together these used 63 vCPU-minutes."]}}